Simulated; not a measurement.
{"formula": "LaScMoO6", "space_group": "P312", "property": "infrared spectrum", "method": {"name": "r²SCAN, from the harmonic vibrations at Γ and the Born charges", "program": "dft", "known_error": "In our tests of r²SCAN on 200 measured infrared and Raman lines of 41 crystals, half of the frequencies were within 1.6% and nine in ten within 7%, soft ones worst, but no intensity was compared with a measurement."}, "notes": ["By symmetry, the optical modes are 3A1, seen in Raman spectra alone; 5A2, seen in infrared spectra alone; and 8E, seen in both Raman and infrared spectra.", "Only a few kinds of bond are examined in naming a mode's motion, so it may also stretch others.", "The lines are at their harmonic, transverse frequencies. Stability away from Γ wasn't calculated. Intensities are areas, averaged over directions and for a mole of the formula as it's written. A relative one has the largest as 100, and is null where symmetry forbids the line. Brackets give the direction of the field that is absorbed. Only the main shares of the kinetic energy are given.", "The remaining notes are on the crystal's structure and ground state.", "The gap in r²SCAN is typically 20 to 30% too narrow, by our tests."], "caution": "Some of these results are doubtful; see the notes after them.", "structure": {"cell": {"a": 5.301, "c": 5.112}, "sites": [["La", "1a", 0, 0, 0], ["Sc", "1d", "1/3", "2/3", 0.5], ["Mo", "1f", "2/3", "1/3", 0.5], ["O", "6l", 0.3808, 0.0236, 0.7123]], "relaxed_in": "r²SCAN", "starting_structure": "a calculated one from the Alexandria database"}, "values": {"infrared_active_lines": 13, "strongest_line_cm-1": 272, "its_intensity_km_per_mol": 3245, "total_intensity_km_per_mol": 13109, "highest_polar_longitudinal_frequency_cm-1": 737, "lines": [{"frequency_cm-1": 66, "symmetry": "A2 (∥ c)", "relative_intensity": 17, "raman_active": false, "kinetic_energy": "Sc 51%, La 21%, O 17%"}, {"frequency_cm-1": 109, "symmetry": "A2 (∥ c)", "relative_intensity": 2, "raman_active": false, "kinetic_energy": "O 37%, La 28%, Mo 25%"}, {"frequency_cm-1": 118, "symmetry": "E (⊥ c)", "relative_intensity": 30, "raman_active": true, "kinetic_energy": "La 61%, O 24%"}, {"frequency_cm-1": 198, "symmetry": "E (⊥ c)", "relative_intensity": 4, "raman_active": true, "kinetic_energy": "O 97%"}, {"frequency_cm-1": 255, "symmetry": "A2 (∥ c)", "relative_intensity": 7, "raman_active": false, "kinetic_energy": "O 69%, Mo 17%"}, {"frequency_cm-1": 272, "symmetry": "E (⊥ c)", "relative_intensity": 100, "raman_active": true, "kinetic_energy": "O 62%, Sc 21%, Mo 15%"}, {"frequency_cm-1": 317, "symmetry": "A1", "relative_intensity": null, "raman_active": true, "kinetic_energy": "O 100%"}, {"frequency_cm-1": 354, "symmetry": "E (⊥ c)", "relative_intensity": 9, "raman_active": true, "kinetic_energy": "Sc 56%, Mo 28%, O 16%"}, {"frequency_cm-1": 389, "symmetry": "E (⊥ c)", "relative_intensity": 94, "raman_active": true, "kinetic_energy": "O 86%"}, {"frequency_cm-1": 450, "symmetry": "E (⊥ c)", "relative_intensity": 48, "raman_active": true, "kinetic_energy": "O 96%"}, {"frequency_cm-1": 453, "symmetry": "A2 (∥ c)", "relative_intensity": 9, "raman_active": false, "kinetic_energy": "O 80%, Sc 15%"}, {"frequency_cm-1": 508, "symmetry": "E (⊥ c)", "relative_intensity": 8, "raman_active": true, "kinetic_energy": "O 99%", "motion": "stretches Mo–O"}, {"frequency_cm-1": 515, "symmetry": "A2 (∥ c)", "relative_intensity": 67, "raman_active": false, "kinetic_energy": "O 72%, Mo 16%", "motion": "stretches Mo–O"}, {"frequency_cm-1": 581, "symmetry": "E (⊥ c)", "relative_intensity": 9, "raman_active": true, "kinetic_energy": "O 94%", "motion": "stretches Mo–O"}, {"frequency_cm-1": 601, "symmetry": "A1", "relative_intensity": null, "raman_active": true, "kinetic_energy": "O 100%"}, {"frequency_cm-1": 769, "symmetry": "A1", "relative_intensity": null, "raman_active": true, "kinetic_energy": "O 100%", "motion": "stretches Mo–O"}]}, "ground_state": {"method": "r²SCAN", "program": "dft", "energy_above_hull_meV_per_atom": 66, "magnetic_order": "none"}, "notes_on_the_results": {"notes": ["The second strongest line, at 389 cm⁻¹, is 94% as strong as the strongest, so a small error could make them change places.", "The Born charges, as means over directions and each element's atoms, are 4.89 for La, 3.74 for Sc, 7.45 for Mo and −2.68 for O. A line's dipole needn't follow from the mean Born charges, since their principal values run from 1.72 to 4.75 for Sc and from −4.37 to −1.11 for O."]}, "run_times": {"this_property": ["r²SCAN DFPT Γ-point phonons, permittivity and Born charges with their ground state (9 atoms, 150 k-points, further k-points of its own for the field's response): 31 s on 16 vCPUs (Intel Xeon)."]}}